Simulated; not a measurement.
{"series": "Selective deposition: each precursor on Ru(0001), with a full layer of H in fcc hollows", "what_changes": "the precursor", "about": "These values are gathered from the members' own records, and the series may have further members that aren't given here. A pair of members is compared in the methods that have both. The methods disagree on it if two put it in opposite orders, each by more than any stated margin, and it's otherwise too close to tell if one is within that margin. Signs are counted likewise. A percentage is null where the mean size is within the margin. Agreement between methods doesn't show that they're right.", "quantities": [{"quantity": "the whole molecule's adsorption energy, in eV", "methods_and_checks": ["Plane-wave PAW DFT on slabs in the DFT code. Learned potentials proposed the structures, r²SCAN+rVV10 converged them, and any other method is a single point on those. Energies have no zero-point terms. The fastest of the searched reactions is taken for each member, by transition-state theory at 250 °C and 10 Pa, so its sort can change along the series. No rate can exceed the gas's collisions with a site. A star marks what is bound to the surface, and an amorphous face is one small patch, whose sites may not be typical. A product can fall back until its by-product leaves, or until a further step uses it up, which is assumed to take a second. An H atom that splits off an arriving molecule on a metal is assumed not to return. This method's transition states missed our check against measurements: r²SCAN+rVV10 put 18 of 19, mostly of small molecules on silicon and metals, lower against the gas than experiments do, and was off by 0.38 eV on average (76% of their mean size, or 3.7 decades in a rate at 250 °C), and rev-vdW-DF2 by 0.30 eV (59%). A second check judged r²SCAN+rVV10's mean errors by pass marks that we fixed beforehand. Its measurements are mostly of small molecules, and its desorptions mostly of weakly bound ones, near 200 K. The 55 free-energy barriers to desorption from metals were 22% off, mostly too high, which passes, but is no better than guessing one value for all (rev-vdW-DF2 was 30% off, mostly too low, and misses). Without Au and Ag r²SCAN+rVV10's error is 32%, which would miss. The 31 on bare oxides and graphite were 18% off, which passes (rev-vdW-DF2 was 29% off, and misses). The 20 prefactors of desorption were 1.5 decades off, mostly too high, which only just passes, but is no better than guessing one value for all. The 16 free-energy barriers to a first reaction on metals were 26% off, mostly too low, which misses (rev-vdW-DF2 was 26% off, mostly too low, and misses). The 14 free-energy barriers to a layer's decomposition on metals were 51% off, mostly too high, which misses, and is no better than guessing one value for all (rev-vdW-DF2 was 50% off, and misses). The worst was four times too high, in a perfect layer that left its fragments no free site, and 3 more layers gave no value. The 10 chances that a precursor reacts at a collision were 4.2 decades off, too high in 8, which misses, and is no better than guessing one value for all (rev-vdW-DF2 was 4.0 decades off, too high in 8, and misses). About half of those references are our estimates from the dose that saturates a face, whereas the calculation is for its best site. The 12 chances that H₂ or CH₄ reacts at a collision with a metal were 1.6 decades off, too high in 12, which passes (rev-vdW-DF2 was 1.0 decades off, too high in 10, and passes). The 43 full layers' densities were 27% off, which misses. On metals the outcome was right for 42 of 43 molecules that react on heating, and 18 of 27 that leave whole, which misses. Another 5 of its slowest cases hadn't ended. No rate was checked for a precursor of Mo, Ru or Hf, on a native oxide, or for any precursor on a layer. These are calculated steps on ideal slabs, and no forecast of whether or where a film grows, even where the methods agree. A rule that we built on such steps called 22 of 50 published cases of selective deposition rightly (44%), where always saying “no selectivity” gets 25."], "members": [{"member": "Hf(MeCp)₂Me(OMe) [methoxo(methyl)bis(methylcyclopentadienyl)hafnium]", "note": "The bound molecule comes within 2.9 Å of its periodic image, so its energy includes that contact. A ligand's leaving with one of the face's H wasn't among the sorts that were searched, and its top might be lower.", "r²SCAN+rVV10": -0.91, "rev-vdW-DF2": -0.75, "optB88-vdW": -1.0}, {"member": "Hf(NEtMe)₄ [tetrakis(ethylmethylamido)hafnium]", "note": "The bound molecule comes within 2.6 Å of its periodic image, so its energy includes that contact. A ligand's leaving with one of the face's H wasn't among the sorts that were searched, and its top might be lower.", "r²SCAN+rVV10": -1.25, "rev-vdW-DF2": -1.06, "optB88-vdW": -1.42}, {"member": "Hf(NMe₂)₄ [tetrakis(dimethylamido)hafnium]", "note": "A ligand's leaving with one of the face's H wasn't among the sorts that were searched, and its top might be lower.", "r²SCAN+rVV10": -1.17, "rev-vdW-DF2": -0.92, "optB88-vdW": -1.19}, {"member": "HfCl₄ [hafnium tetrachloride]", "note": "A ligand's leaving with one of the face's H wasn't among the sorts that were searched, and its top might be lower.", "r²SCAN+rVV10": -0.5, "rev-vdW-DF2": -0.4, "optB88-vdW": -0.54}, {"member": "HfCp(NMe₂)₃ [(cyclopentadienyl)tris(dimethylamido)hafnium]", "note": "The search for poses also met a reacted state (HfCp(NMe₂)₃ → HfC₁₁H₂₃N₃(H)*, with what it took from the face in brackets) at about -1.4 eV in r²SCAN+rVV10, below the bound molecule and every product on the surface that is given. No path to it is given, so the molecule may be held more firmly than these values and rates suggest. A ligand's leaving with one of the face's H wasn't among the sorts that were searched, and its top might be lower.", "r²SCAN+rVV10": -1.04, "rev-vdW-DF2": -0.85, "optB88-vdW": -1.11}, {"member": "MoCl₅ [molybdenum pentachloride]", "note": "The bound molecule is an ion, with a Bader charge of -0.4 e and no bond to the face. Its periodic images repel it, so a lone one would bind more strongly. A ligand's leaving with one of the face's H wasn't among the sorts that were searched, and its top might be lower.", "r²SCAN+rVV10": -0.83, "rev-vdW-DF2": -0.63, "optB88-vdW": -0.78}, {"member": "MoF₆ [molybdenum hexafluoride]", "note": "A ligand's leaving with one of the face's H wasn't among the sorts that were searched, and its top might be lower.", "r²SCAN+rVV10": -0.6, "rev-vdW-DF2": -0.47, "optB88-vdW": -0.62}, {"member": "MoOCl₄ [tetrachlorooxomolybdenum]", "note": "The bound molecule is an ion, with a Bader charge of -0.5 e and no bond to the face. Its periodic images repel it, so a lone one would bind more strongly. A ligand's leaving with one of the face's H wasn't among the sorts that were searched, and its top might be lower.", "r²SCAN+rVV10": -1.02, "rev-vdW-DF2": -0.78, "optB88-vdW": -0.98}, {"member": "MoO₂Cl₂ [dichlorodioxomolybdenum]", "note": "A ligand's leaving with one of the face's H wasn't among the sorts that were searched, and its top might be lower.", "r²SCAN+rVV10": -0.48, "rev-vdW-DF2": -0.37, "optB88-vdW": -0.5}, {"member": "Ru(EtCp)₂ [bis(ethylcyclopentadienyl)ruthenium]", "note": "A ligand's leaving with one of the face's H wasn't among the sorts that were searched, and its top might be lower.", "r²SCAN+rVV10": -0.95, "rev-vdW-DF2": -0.84, "optB88-vdW": -1.09}, {"member": "Ru(PhEt)(Et-chd) [(1-ethyl-1,4-cyclohexadiene)(ethylbenzene)ruthenium]", "note": "The bound molecule comes within 2.5 Å of its periodic image, so its energy includes that contact. A ligand's leaving with one of the face's H wasn't among the sorts that were searched, and its top might be lower.", "r²SCAN+rVV10": -1.23, "rev-vdW-DF2": -1.04, "optB88-vdW": -1.34}, {"member": "Ru(tmm)(CO)₃ [tricarbonyl(trimethylenemethane)ruthenium]", "note": "A ligand's leaving with one of the face's H wasn't among the sorts that were searched, and its top might be lower.", "r²SCAN+rVV10": -0.53, "rev-vdW-DF2": -0.41, "optB88-vdW": -0.57}, {"member": "RuCp₂ [bis(cyclopentadienyl)ruthenium]", "note": "A ligand's leaving with one of the face's H wasn't among the sorts that were searched, and its top might be lower.", "r²SCAN+rVV10": -0.63, "optB88-vdW": -0.67}, {"member": "RuO₄ [ruthenium tetroxide]", "note": "The face has rearranged under the bound molecule, in that 3 of its Ru–H bonds parted. The binding includes that, and no barrier to it was searched for. The search for poses also met a reacted state (RuO₄ → RuO₄(H)*, with what it took from the face in brackets) at about -2.2 eV in r²SCAN+rVV10, below the bound molecule and every product on the surface that is given. No path to it is given, so the molecule may be held more firmly than these values and rates suggest. A ligand's leaving with one of the face's H wasn't among the sorts that were searched, and its top might be lower.", "r²SCAN+rVV10": -1.07, "rev-vdW-DF2": -0.68, "optB88-vdW": -0.8}]}, {"quantity": "the energy of the fastest reaction's top, from the reactants, in eV", "methods_and_checks": ["Plane-wave PAW DFT on slabs in the DFT code. Learned potentials proposed the structures, r²SCAN+rVV10 converged them, and any other method is a single point on those. Energies have no zero-point terms. The fastest of the searched reactions is taken for each member, by transition-state theory at 250 °C and 10 Pa, so its sort can change along the series. No rate can exceed the gas's collisions with a site. A star marks what is bound to the surface, and an amorphous face is one small patch, whose sites may not be typical. A product can fall back until its by-product leaves, or until a further step uses it up, which is assumed to take a second. An H atom that splits off an arriving molecule on a metal is assumed not to return. This method's transition states missed our check against measurements: r²SCAN+rVV10 put 18 of 19, mostly of small molecules on silicon and metals, lower against the gas than experiments do, and was off by 0.38 eV on average (76% of their mean size, or 3.7 decades in a rate at 250 °C), and rev-vdW-DF2 by 0.30 eV (59%). A second check judged r²SCAN+rVV10's mean errors by pass marks that we fixed beforehand. Its measurements are mostly of small molecules, and its desorptions mostly of weakly bound ones, near 200 K. The 55 free-energy barriers to desorption from metals were 22% off, mostly too high, which passes, but is no better than guessing one value for all (rev-vdW-DF2 was 30% off, mostly too low, and misses). Without Au and Ag r²SCAN+rVV10's error is 32%, which would miss. The 31 on bare oxides and graphite were 18% off, which passes (rev-vdW-DF2 was 29% off, and misses). The 20 prefactors of desorption were 1.5 decades off, mostly too high, which only just passes, but is no better than guessing one value for all. The 16 free-energy barriers to a first reaction on metals were 26% off, mostly too low, which misses (rev-vdW-DF2 was 26% off, mostly too low, and misses). The 14 free-energy barriers to a layer's decomposition on metals were 51% off, mostly too high, which misses, and is no better than guessing one value for all (rev-vdW-DF2 was 50% off, and misses). The worst was four times too high, in a perfect layer that left its fragments no free site, and 3 more layers gave no value. The 10 chances that a precursor reacts at a collision were 4.2 decades off, too high in 8, which misses, and is no better than guessing one value for all (rev-vdW-DF2 was 4.0 decades off, too high in 8, and misses). About half of those references are our estimates from the dose that saturates a face, whereas the calculation is for its best site. The 12 chances that H₂ or CH₄ reacts at a collision with a metal were 1.6 decades off, too high in 12, which passes (rev-vdW-DF2 was 1.0 decades off, too high in 10, and passes). The 43 full layers' densities were 27% off, which misses. On metals the outcome was right for 42 of 43 molecules that react on heating, and 18 of 27 that leave whole, which misses. Another 5 of its slowest cases hadn't ended. No rate was checked for a precursor of Mo, Ru or Hf, on a native oxide, or for any precursor on a layer. These are calculated steps on ideal slabs, and no forecast of whether or where a film grows, even where the methods agree. A rule that we built on such steps called 22 of 50 published cases of selective deposition rightly (44%), where always saying “no selectivity” gets 25."], "members": [{"member": "Hf(MeCp)₂Me(OMe) [methoxo(methyl)bis(methylcyclopentadienyl)hafnium]", "note": "Hf(MeCp)₂Me(OMe) → C₁₄H₁₉HfO* + H*, by C–H scission. Another reaction is quicker, but mostly turns back (Hf(MeCp)₂Me(OMe) → Hf(MeCp)₂(OMe)* + Me*). The bound molecule comes within 2.9 Å of its periodic image, so its energy includes that contact. A ligand's leaving with one of the face's H wasn't among the sorts that were searched, and its top might be lower.", "r²SCAN+rVV10": 0.7, "rev-vdW-DF2": 0.84, "optB88-vdW": 0.7}, {"member": "Hf(NEtMe)₄ [tetrakis(ethylmethylamido)hafnium]", "note": "Hf(NEtMe)₄ → C₁₂H₃₁HfN₄* + H*, by C–H scission. The bound molecule comes within 2.6 Å of its periodic image, so its energy includes that contact. A ligand's leaving with one of the face's H wasn't among the sorts that were searched, and its top might be lower.", "r²SCAN+rVV10": -0.17, "rev-vdW-DF2": 0.04, "optB88-vdW": -0.21}, {"member": "Hf(NMe₂)₄ [tetrakis(dimethylamido)hafnium]", "note": "Hf(NMe₂)₄ → HfC₈H₂₄N₄(H)*, with what it took from the face in brackets, and then C₂H₇N leaves to the gas, taking the face's H with it. Its by-product was taken away and the rest relaxed. A short scan of any bond that held it met nothing harder than the reaction itself, but no saddle was searched for, so the rate is an upper limit. A ligand's leaving with one of the face's H wasn't among the sorts that were searched, and its top might be lower.", "r²SCAN+rVV10": -0.5, "rev-vdW-DF2": -0.35, "optB88-vdW": -0.61}, {"member": "HfCl₄ [hafnium tetrachloride]", "note": "HfCl₄ → HfCl₃* + Cl*. A ligand's leaving with one of the face's H wasn't among the sorts that were searched, and its top might be lower.", "r²SCAN+rVV10": 0.43, "rev-vdW-DF2": 0.64, "optB88-vdW": 0.58}, {"member": "HfCp(NMe₂)₃ [(cyclopentadienyl)tris(dimethylamido)hafnium]", "note": "HfCp(NMe₂)₃ → C₁₁H₂₂HfN₃* + H*, by C–H scission. The search for poses also met a reacted state (HfCp(NMe₂)₃ → HfC₁₁H₂₃N₃(H)*, with what it took from the face in brackets) at about -1.4 eV in r²SCAN+rVV10, below the bound molecule and every product on the surface that is given. No path to it is given, so the molecule may be held more firmly than these values and rates suggest. A ligand's leaving with one of the face's H wasn't among the sorts that were searched, and its top might be lower.", "r²SCAN+rVV10": 0.2, "rev-vdW-DF2": 0.35, "optB88-vdW": 0.2}, {"member": "MoCl₅ [molybdenum pentachloride]", "note": "MoCl₅ → MoCl₄* + Cl*. The bound molecule is an ion, with a Bader charge of -0.4 e and no bond to the face. Its periodic images repel it, so a lone one would bind more strongly. A ligand's leaving with one of the face's H wasn't among the sorts that were searched, and its top might be lower.", "r²SCAN+rVV10": -0.43, "rev-vdW-DF2": -0.23, "optB88-vdW": -0.38}, {"member": "MoF₆ [molybdenum hexafluoride]", "note": "MoF₆ → MoF₅* + F*. Its saddle is very loose, or another motion's. Its product is a neutral MoF₅ with no bond to the face, which could desorb. That wasn't calculated, so its rate isn't that of anything's staying, and leaves out any escape before that product falls back. A ligand's leaving with one of the face's H wasn't among the sorts that were searched, and its top might be lower.", "r²SCAN+rVV10": 0.81, "rev-vdW-DF2": 1.22, "optB88-vdW": 1.02}, {"member": "MoOCl₄ [tetrachlorooxomolybdenum]", "note": "MoOCl₄ → MoOCl₃* + Cl*. Its saddle is very loose, or another motion's. Its product is a neutral MoOCl₃ with no bond to the face, which could desorb. That wasn't calculated, so its rate isn't that of anything's staying, and leaves out any escape before that product falls back. The bound molecule is an ion, with a Bader charge of -0.5 e and no bond to the face. Its periodic images repel it, so a lone one would bind more strongly. A ligand's leaving with one of the face's H wasn't among the sorts that were searched, and its top might be lower.", "r²SCAN+rVV10": -0.46, "rev-vdW-DF2": -0.05, "optB88-vdW": -0.12}, {"member": "MoO₂Cl₂ [dichlorodioxomolybdenum]", "note": "MoO₂Cl₂ → MoO₂Cl* + Cl*. A ligand's leaving with one of the face's H wasn't among the sorts that were searched, and its top might be lower.", "r²SCAN+rVV10": 0.47, "rev-vdW-DF2": 0.64, "optB88-vdW": 0.57}, {"member": "Ru(EtCp)₂ [bis(ethylcyclopentadienyl)ruthenium]", "note": "Ru(EtCp)₂ → C₁₄H₁₇Ru* + H*, by C–H scission. A ligand's leaving with one of the face's H wasn't among the sorts that were searched, and its top might be lower.", "r²SCAN+rVV10": 0.74, "rev-vdW-DF2": 0.88, "optB88-vdW": 0.74}, {"member": "Ru(PhEt)(Et-chd) [(1-ethyl-1,4-cyclohexadiene)(ethylbenzene)ruthenium]", "note": "Ru(PhEt)(Et-chd) → C₁₆H₂₁Ru* + H*, by C–H scission. The bound molecule comes within 2.5 Å of its periodic image, so its energy includes that contact. A ligand's leaving with one of the face's H wasn't among the sorts that were searched, and its top might be lower.", "r²SCAN+rVV10": -0.62, "rev-vdW-DF2": -0.4, "optB88-vdW": -0.6}, {"member": "Ru(tmm)(CO)₃ [tricarbonyl(trimethylenemethane)ruthenium]", "note": "Ru(tmm)(CO)₃ → Ru(tmm)(CO)₂* + CO*. A ligand's leaving with one of the face's H wasn't among the sorts that were searched, and its top might be lower.", "r²SCAN+rVV10": 0.82, "rev-vdW-DF2": 0.96, "optB88-vdW": 0.78}, {"member": "RuCp₂ [bis(cyclopentadienyl)ruthenium]", "note": "RuCp₂ → C₁₀H₉Ru* + H*, by C–H scission. A ligand's leaving with one of the face's H wasn't among the sorts that were searched, and its top might be lower.", "r²SCAN+rVV10": 0.81, "rev-vdW-DF2": 0.95, "optB88-vdW": 0.92}]}, {"quantity": "the fastest reaction's barrier from the bound molecule, in eV"}, {"quantity": "the fastest reaction's effective free-energy barrier G at 250 °C and 10 Pa, in eV, such that its rate for a site is (kT/h) exp(−G/kT)"}]}